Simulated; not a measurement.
{"formula": "Mn2N", "space_group": "Pbcn", "property": "phonon spectrum", "method": {"name": "harmonic phonons by finite displacements in r²SCAN", "program": "The DFT code for the forces and phonopy 4.13 for the interpolation, with our own scripts for the force constants and sums", "known_error": "In our tests on crystals that r²SCAN makes magnetic metals, the highest optical frequency at Γ, without any longitudinal shift, was typically 4% from the measured one and at worst 19% (12 crystals), but it gave a stable ferromagnet (hcp Co) a large imaginary mode in two programs."}, "notes": ["The force constants are from frozen waves at 10 distinct wavevectors, on a superlattice that is at least 11 Å across.", "The k-mesh stands for a supercell 42 Å across, and not the 48 or more that we aim at in a metal, to keep within our limits on one calculation's memory and time.", "Its magnetic state has less symmetry than its space group, as has any distortion that comes with it, which can split modes, and where it makes two kinds of one named point, the softer is listed.", "The electrons are smeared by 0.15 eV, which weakens any anomaly that comes from the Fermi surface.", "The sums over the modes are given whether or not the crystal survives to each temperature, and leave out anharmonicity, thermal expansion, the electrons' part and the spins' part.", "The k-points can move a metal's low modes far: in our tests a denser mesh raised one by half in one metal, and made a large imaginary one real in another.", "An instability that the Fermi surface causes between the calculated wavevectors could be missed, as could a weak one to a uniform strain.", "The Debye temperature is that of a Debye spectrum with the same mean frequency, and can lie far from the usual one, which rests on the sound waves.", "The dispersion's lines are in the reciprocal axes of the conventional cell, and run from Γ up to the wave that doubles the primitive cell. A point with * is interpolated, which is least sure for the lowest branches, and can make a real mode imaginary. The moments make some equivalent directions unlike. Each line is only one of those, and its indices don't say which.", "Wavevectors q are in the reciprocal axes of the conventional cell.", "The remaining notes are on the crystal's structure and ground state.", "r²SCAN can give a metal moments that are too large, or that the real one lacks, and can choose the wrong order.", "r²SCAN's large moments on Mn made several metals' volumes over 5% too large in our tests."], "caution": "The crystal's structure or ground state is in some doubt; see the notes after the results.", "values": {"has_imaginary_modes": false, "highest_frequency_cm-1": 578, "optical_frequencies_at_gamma_cm-1": [129, 137, 146, 157, 164, 165, 169, 175, 181, 183, 193, 198, 200, 210, 210, 214, 224, 234, 256, 279, 332, 388, 409, 416, 423, 428, 430, 466, 472, 538, 553, 555, 565], "frequencies_at_zone_boundary_cm-1": {"q = (0, 1/2, 0)": [93, 93, 104, 104, 146, 146, 153, 153, 164, 164, 174, 174, 181, 181, 199, 199, 214, 214, 226, 226, 239, 239, 292, 292, 410, 410, 415, 415, 430, 430, 468, 468, 543, 543, 560, 560], "q = (1/2, 0, 0)": [108, 108, 120, 120, 149, 149, 156, 156, 168, 168, 175, 175, 179, 179, 200, 200, 210, 210, 218, 218, 254, 254, 271, 271, 400, 400, 408, 408, 429, 429, 470, 470, 547, 547, 557, 557], "q = (0, 0, 1/2)": [110, 110, 111, 116, 139, 147, 161, 166, 170, 176, 178, 180, 182, 185, 192, 198, 198, 200, 201, 207, 237, 246, 301, 316, 380, 402, 410, 425, 434, 450, 454, 454, 534, 541, 558, 578], "q = (0, 1/2, 1/2)": [117, 117, 122, 122, 147, 147, 148, 148, 177, 177, 181, 181, 184, 184, 189, 189, 199, 199, 222, 222, 260, 260, 276, 276, 388, 388, 427, 427, 436, 436, 458, 458, 536, 536, 567, 567], "q = (1/2, 1/2, 0)": [118, 118, 133, 133, 139, 139, 142, 142, 165, 165, 169, 169, 186, 186, 190, 190, 203, 203, 224, 224, 269, 269, 274, 274, 394, 394, 414, 414, 416, 416, 469, 469, 539, 539, 557, 557], "q = (1/2, 1/2, 1/2)": [124, 124, 125, 125, 155, 155, 157, 157, 165, 165, 165, 165, 185, 185, 188, 188, 198, 198, 198, 198, 269, 269, 287, 287, 393, 393, 413, 413, 440, 440, 459, 459, 539, 539, 558, 558], "q = (1/2, 0, 1/2)": [124, 124, 137, 137, 141, 141, 148, 148, 164, 164, 167, 167, 185, 185, 199, 199, 200, 200, 213, 213, 260, 260, 273, 273, 400, 400, 416, 416, 440, 440, 459, 459, 537, 537, 565, 565]}, "dispersion_cm-1": {"(ζ, 0, 0)": {"ζ = 0": [0, 0, 0, 129, 137, 146, 157, 164, 165, 169, 175, 181, 183, 193, 198, 200, 210, 210, 214, 224, 234, 256, 279, 332, 388, 409, 416, 423, 428, 430, 466, 472, 538, 553, 555, 565], "ζ = 1/4*": [63, 70, 101, 128, 139, 139, 149, 164, 169, 170, 175, 177, 185, 191, 194, 203, 206, 207, 223, 226, 226, 260, 276, 309, 394, 406, 406, 420, 427, 431, 469, 469, 541, 551, 555, 563], "ζ = 1/2": [108, 108, 120, 120, 149, 149, 156, 156, 168, 168, 175, 175, 179, 179, 200, 200, 210, 210, 218, 218, 254, 254, 271, 271, 400, 400, 408, 408, 429, 429, 470, 470, 547, 547, 557, 557]}, "(0, ζ, 0)": {"ζ = 0": [0, 0, 0, 129, 137, 146, 157, 164, 165, 169, 175, 181, 183, 193, 198, 200, 210, 210, 214, 224, 234, 256, 279, 332, 388, 409, 416, 423, 428, 430, 466, 472, 538, 553, 555, 565], "ζ = 1/4*": [51, 56, 85, 122, 133, 142, 154, 163, 165, 170, 174, 177, 182, 189, 194, 204, 209, 211, 221, 223, 234, 266, 267, 318, 396, 412, 415, 422, 426, 434, 466, 471, 539, 551, 555, 564], "ζ = 1/2": [93, 93, 104, 104, 146, 146, 153, 153, 164, 164, 174, 174, 181, 181, 199, 199, 214, 214, 226, 226, 239, 239, 292, 292, 410, 410, 415, 415, 430, 430, 468, 468, 543, 543, 560, 560]}, "(0, 0, ζ)": {"ζ = 0": [0, 0, 0, 129, 137, 146, 157, 164, 165, 169, 175, 181, 183, 193, 198, 200, 210, 210, 214, 224, 234, 256, 279, 332, 388, 409, 416, 423, 428, 430, 466, 472, 538, 553, 555, 565], "ζ = 1/4*": [61, 61, 93, 130, 139, 143, 153, 161, 168, 172, 177, 180, 181, 194, 198, 198, 204, 208, 209, 211, 241, 249, 287, 326, 384, 406, 413, 424, 429, 441, 463, 464, 536, 546, 556, 573], "ζ = 1/2": [110, 110, 111, 116, 139, 147, 161, 166, 170, 176, 178, 180, 182, 185, 192, 198, 198, 200, 201, 207, 237, 246, 301, 316, 380, 402, 410, 425, 434, 450, 454, 454, 534, 541, 558, 578]}}, "density_of_states": {"bin_width_cm-1": 40, "percent_of_modes": [0, 1, 5, 16, 23, 12, 6, 3, 0, 4, 12, 6, 0, 8, 3]}, "mean_frequency_cm-1": 278, "mean_frequency_by_element_cm-1": {"Mn": 197, "N": 441}, "debye_temperature_of_the_mean_frequency_K": 534, "widest_gap_cm-1": 61, "branch_groups": [{"branches": 24, "range_cm-1": [0, 332], "kinetic_energy_percent": {"Mn": 95}}, {"branches": 8, "range_cm-1": [380, 472], "kinetic_energy_percent": {"N": 90}}, {"branches": 4, "range_cm-1": [533, 578], "kinetic_energy_percent": {"N": 90, "Mn": 10}}], "zero_point_energy_meV_per_atom": 51.8, "vibrational_free_energy_meV_per_atom": {"50 K": 52, "100 K": 50, "200 K": 39, "298 K": 19, "600 K": -80, "1000 K": -270}, "vibrational_entropy_J_per_K_mol_atoms": {"50 K": 1.1, "100 K": 5.6, "200 K": 15.3, "298 K": 23.2, "600 K": 39.0, "1000 K": 51.4}, "isochoric_heat_capacity_J_per_K_mol_atoms": {"50 K": 3.2, "100 K": 10.2, "200 K": 17.8, "298 K": 21.0, "600 K": 23.8, "1000 K": 24.5}, "isochoric_specific_heat_at_298_K_J_per_g_K": 0.51, "mean_on_site_force_constant_N_per_m": {"Mn": 147, "N": 169}, "rms_displacement_along_one_axis_at_298_K_Å": {"Mn": 0.073, "N": 0.074}, "rms_displacement_along_one_axis_at_0_K_Å": {"Mn": 0.042, "N": 0.056}, "rms_displacement_by_axis_at_298_K_Å": {"Mn": {"a": 0.072, "b": 0.074, "c": 0.074}, "N": {"a": 0.074, "b": 0.073, "c": 0.074}}}, "structure": {"cell": {"a": 4.641, "b": 5.756, "c": 4.984}, "sites": [["Mn", "8d", 0.2473, 0.1255, 0.0874], ["N", "4c", 0, 0.3705, 0.25]], "relaxed_in": "r²SCAN", "starting_structure": "a calculated one from the Materials Project"}, "ground_state": {"method": "r²SCAN", "program": "dft", "energy_above_hull_meV_per_atom": 38, "magnetic_order": "antiferromagnetic"}, "notes_on_the_results": {"notes": ["The zone's boundary is listed only where a wave doubles the cell. The softest mode there has 94% of its kinetic energy on Mn. Mn moves furthest.", "The forces are those of its calculated antiferromagnetic order at 0 K.", "The remaining notes are on the crystal's structure and ground state.", "Another structure of this formula, one built by analogy in space group P4_2/mnm, lies 33 meV per atom below the crystal.", "A non-collinear magnetic order, of which none was calculated, is likely to be lower.", "In its magnetic order, a distortion strains the crystal by up to 0.2% and shifts atoms by up to 0.04 Å, which is averaged out in the structure that is given."]}, "run_times": {"this_property": ["r²SCAN single point, 82 runs (spin-polarised): from 30 s (24 atoms, 240 k-points) to 7.5 min (48 atoms, 120 k-points) on 16 vCPUs, summing to 3.2 h.", "r²SCAN single point, 36 runs (96 atoms, 60 k-points, spin-polarised): 3.4 to 7.8 min each on 32 vCPUs, summing to 3.0 h.", "phonopy, phonon spectrum and thermal properties from given force constants (12 atoms): 2 s on 4 vCPUs (AMD EPYC).", "phonopy, phonon density of states from given force constants (12 atoms): 2 s on 4 vCPUs (AMD EPYC).", "phonopy, phonon dispersion from given force constants (12 atoms): 2 s on 4 vCPUs (AMD EPYC).", "Together these used 149 vCPU-hours."]}}